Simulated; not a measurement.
{"formula": "Sb2S3", "space_group": "P-1", "property": "point defect", "of": {"defect": "Sb vacancy", "site_is_one_of": [["Sb", "2i", 0.0624, 0.1378, 0.1507], ["Sb", "2i", 0.1632, 0.8184, 0.3454], ["Sb", "2i", 0.42, 0.6965, 0.6632], ["Sb", "2i", 0.3882, 0.3664, 0.8343]]}, "method": {"name": "r²SCAN+rVV10 supercell at one k-point, searched from several starting structures in PBEsol, corrected for its size, and set against HSE06's band edges", "program": "VASP 6.6.1, with our DFT code for the band edges and the permittivity, and pydefect 0.10.1 for the correction"}, "notes": ["Charges from +3 to −3 were calculated, in a supercell of 60 atoms whose images lie 10.9 Å apart. There, at one mean-value k-point, away from Γ, VASP relaxed 43 defect structures with PBEsol, and then, with r²SCAN+rVV10, the best at each charge that the defect held. A relaxation stops, often at its first step in the second functional, once it is predicted to gain under 4 meV more in the first or 8 meV in the second, and that gain is counted. One that runs out of steps may have up to 50 meV left. The size correction (after Kumagai and Oba) uses a static permittivity of 8.0 to 12.2 by axis. Of the four sites that Sb has, only three were calculated.", "Only the nearest neighbours are listed, so longer bonds may be left out.", "The remaining notes are on the crystal's structure and ground state.", "The gap in r²SCAN+rVV10 is typically 20 to 30% too narrow, by our tests."], "caution": "Some of these results are doubtful; see the notes after them.", "values": {"stable_charges": null, "transition_levels": null, "formation_energy_with_fermi_level_at_valence_band_top_eV": null, "formation_energy_with_fermi_level_in_mid_gap_eV": null}, "structure": {"cell": {"a": 6.211, "b": 8.804, "c": 10.501, "alpha": 100.19, "beta": 97.85, "gamma": 89.09}, "sites": [["Sb", "2i", 0.0624, 0.1378, 0.1507], ["Sb", "2i", 0.1632, 0.8184, 0.3454], ["Sb", "2i", 0.42, 0.6965, 0.6632], ["Sb", "2i", 0.3882, 0.3664, 0.8343], ["S", "2i", 0.0593, 0.0904, 0.3766], ["S", "2i", 0.0383, 0.27, 0.8752], ["S", "2i", 0.2321, 0.394, 0.2366], ["S", "2i", 0.2777, 0.4308, 0.6141], ["S", "2i", 0.3106, 0.7678, 0.8841], ["S", "2i", 0.4879, 0.892, 0.2608]], "relaxed_in": "r²SCAN+rVV10", "starting_structure": "a guess, made by putting other elements into another crystal's structure, and relaxing or resizing it with learned potentials"}, "ground_state": {"method": "r²SCAN+rVV10", "program": "our DFT code", "energy_above_hull_meV_per_atom": 39, "magnetic_order": "none"}, "notes_on_the_results": {"notes": ["The band edges are HSE06's, by our DFT code, 2.4 eV apart. Aligned by the mean electrostatic potential, HSE06's valence-band top lies 0.32 eV below r²SCAN+rVV10's, and its conduction-band bottom 0.18 eV above r²SCAN+rVV10's, whose gap is 1.94 eV with the supercell's settings. These values leave out spin–orbit coupling, which narrows the ground state's gap by 0.03 eV. Unless it is said below, a deep level stays put while those edges move, so its depth changes by that edge's shift.", "The defect's levels aren't settled, since at a charge of +3 the whole cell rearranged. Started from the same rearrangement, the perfect supercell gains nothing that matters in PBEsol, so the rearrangement is the defect's own, and reaches too far for this cell.", "The study goes on without counting those runs of the defect, so none of the numbers below is settled. That leaves no calculated state at a charge of +3, though one there may be stable. It may lie far lower, so any formation energy below may be far too high, and any charge beyond those that were calculated is a guess. As the Fermi level rises through the gap, the defect's charge goes from +1 to −1, then −3. (+1/−1) lies 1.17 eV above the valence-band top and 1.27 eV below the conduction-band bottom. It takes more than one electron at once (negative U), and there the charge 0 lies 0.32 eV higher. (−1/−3) lies 1.80 eV above the valence-band top and 0.64 eV below the conduction-band bottom. It takes more than one electron at once (negative U), and there the charge −2 lies 0.57 eV higher with its hole self-trapped (and its self-interaction taken out).", "At a charge of −3, its 3 nearest S (at first 2.45 to 2.48 Å away) move by up to 0.5 Å outwards. At a charge of −1, one S atom nearby moves 1.6 Å towards the site, and then has 1 S at 2.04 Å. At a charge of +1, one S atom nearby moves 2.2 Å, into the empty site, and then has 2 S at 2.04 Å.", "Formation energy, not settled: 1.33 eV with the Fermi level in mid-gap (0.21 eV at the valence-band top and −1.17 eV at the conduction-band bottom), under the conditions of growth that favour the defect most, with a chemical potential, counted from the element at 0 K, of −0.47 eV for Sb, in equilibrium with solid SbS₂ (structure by analogy). Under the conditions that favour it least, it costs 0.44 eV more. Where the energy is below zero, the defect would form until it had moved the Fermi level.", "At a charge of 0 the defect can capture a hole from the valence-band top, which frees 1.49 eV. Its luminescence isn't settled, since its levels aren't, so these numbers are only for information. The atoms then rearrange, by 19.1 amu^½ Å in mass-weighted distance, and give 0.84 eV to phonons, so the emission peaks at 0.65 eV. Of that relaxation, 0.10 eV is the correction for the cell's size, mostly for the ions' polarisation beyond it. The motion and its forces are only those within the cell. An atom moves by 1.5 Å or more, so that distance is too long if a like site lies nearer. By the forces that set off that motion, the phonons' mean energy is 15 meV, and so the Huang–Rhys factor is 58. That makes the band 0.26 eV wide at half its height in the cold, and 0.50 eV at 300 K. The two states' parabolas cross 0.13 eV up, which is the classical barrier to capture without light. Any error in HSE06's gap passes into these energies. This capture is at the level (+1/0), 1.49 eV above the valence-band top and 0.95 eV below the conduction-band bottom. That isn't among the levels above, since the state at a charge of 0 misses being stable by 0.32 eV where it comes nearest. In that state, with one unpaired electron and 57% of the atoms' spin on one Sb, one S atom nearby moves 2.0 Å towards the site, and then has 2 S at 2.04 to 2.10 Å.", "At a charge of +3, +2, +1, −1 and −3 at least one starting structure didn't settle, or rearranged the whole cell, and is left out. It didn't settle on every site, so a lower one may have been missed. At a charge of −1 or above, the vacancy's holes can bond the anions around it in many ways. So further starting structures brought those anions together, or moved one towards the empty site. The most promising new structures, if any, were also relaxed in r²SCAN+rVV10, and count where it finds them clearly lower. A still lower one isn't ruled out.", "These further numbers aren't settled. A state at a charge of +3 isn't counted, since the whole cell rearranged. If it is counted, then by r²SCAN+rVV10's own states, at +3, +2, +1, 0, −1, −2 and −3, without the trapped one, the uncounted state at a charge of +3 misses being stable by 0.36 eV.", "The remaining notes are on the crystal's structure and ground state.", "The crystal lies 39 meV per atom above another structure of this formula, one from the Materials Project in space group Pnma, whose strongest bonds, judged by their lengths, form chains."], "on_the_method": {"known_error": "This sort of defect wasn't checked systematically, but donors' levels deeper than 0.1 eV were 0.4 eV from measured ones on average, and anion vacancies' 0.6 eV; formation energies were 0.5 eV off for Schottky and Frenkel pairs, nearly all in halides, and a like calculation of neutral oxygen vacancies was 0.8 eV off."}}, "run_times": {"this_property": ["Our DFT code, r²SCAN single point (20 atoms, 24 k-points): 18 s on 4 vCPUs (AMD EPYC).", "Our DFT code, r²SCAN single point (20 atoms, 72 k-points): 14 s on 16 vCPUs (AMD EPYC).", "Our DFT code, r²SCAN single point with band energies, 3 runs (20 atoms, 24 k-points): from 9 s (bands at 15 k-points) to 14 s (bands at 45 k-points) on 16 vCPUs (AMD EPYC), summing to 36 s.", "Our DFT code, HSE06 single point with band energies (20 atoms, 24 k-points, bands at 4 k-points): 4.2 min on 32 vCPUs (AMD EPYC).", "Our DFT code, r²SCAN single point with band energies (20 atoms, 40 k-points, bands at 4 k-points): 11 s on 16 vCPUs (AMD EPYC).", "Our DFT code, r²SCAN DFPT Γ-point phonons, permittivity and Born charges with their ground state (20 atoms, 36 k-points, further k-points of its own for the field's response): 2.2 min on 16 vCPUs (AMD EPYC).", "pydefect, finite-size charge corrections, 55 runs: 2 to 5 s each on 4 vCPUs, summing to 2.6 min.", "Its runs, timed or not, include those on the perfect crystal, and any on an element, but not those behind its hull of competing phases."]}}